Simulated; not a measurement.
{"formula": "TiCo", "space_group": "Pm-3m", "property": "orbital make-up of the electronic states", "method": {"name": "r²SCAN, with Löwdin's projections of the states", "program": "our DFT code", "known_error": "In our tests on 61 crystals, our DFT code and VASP agreed within 0.05 eV on a centre and 1 point on a share nine times in ten, but another choice of orbitals often changes a share by 10 to 60% of itself, and typically moves a centre by 0.1 eV, or by 0.3 for an early metal's d and 0.7 for a metal's p."}, "notes": ["Our DFT code projects the states on free atoms' orbitals, made orthogonal by Löwdin's method, and our own script averages over energy, so counts and shares are approximate.", "A shell's centre is the mean energy of the middle 80% of its filled states, over all its element's atoms, and its marks are the means around their 10% and 90% points. Its count includes its share of the bonds, so a formally empty shell has one too.", "Energies are from the Fermi level, and states are counted down to −12 eV, or −17 for Ti 3d. A shell may have gaps between its marks, so its centre is a mean and needn't be a level. Weight in a distant band can pull a mark far out, and the centre too.", "Densities of states are of both spins, and are converged to about 5%, except beside narrow peaks and in dips. Those at the Fermi level are averaged over about 0.1 eV, so beside a steep edge they take in its tail.", "The rest of the states lies in shells that aren't named, such as most elements' outer s, or in no orbital, as between the atoms. Most metals' empty p shells aren't projected on, so their neighbours' counts and shares take in part of that weight.", "The remaining notes are on the crystal's structure and ground state.", "r²SCAN can give a metal moments that are too large, or that the real one lacks, and can choose the wrong order."], "values": {"filled_shells": {"Ti 3d": {"electrons_per_atom": 2.9, "centre_eV": -2.36, "lower_mark_eV": -4.2, "upper_mark_eV": -0.5}, "Co 3d": {"electrons_per_atom": 7.8, "centre_eV": -2.66, "lower_mark_eV": -4.0, "upper_mark_eV": -1.4}}, "states_at_the_fermi_level_per_eV_per_atom": 0.58, "mean_states_per_eV_per_atom_in_ranges_from_the_fermi_level": {"−1.5 to 0 eV": 0.64, "−0.3 to 0 eV": 0.54, "0 to 0.3 eV": 0.66, "0 to 1.5 eV": 1.38}, "shares_at_the_fermi_level_percent": {"Ti 3d": 67, "Co 3d": 17, "the rest": 16}, "states_at_the_fermi_level_per_eV_per_atom_of_its_element": {"Ti 3d": 0.77, "Co 3d": 0.19}}, "structure": {"cell": {"a": 2.988}, "sites": [["Ti", "1a", 0, 0, 0], ["Co", "1b", 0.5, 0.5, 0.5]], "relaxed_in": "r²SCAN", "starting_structure": "a calculated one from the Materials Project"}, "ground_state": {"method": "r²SCAN", "program": "our DFT code", "energy_above_hull_meV_per_atom": 0, "magnetic_order": "ferromagnetic"}, "notes_on_the_results": {"notes": ["Within 1.5 eV of the Fermi level the density of states, per eV and atom and averaged over about 0.1 eV, is highest (3.01) at +1.20 eV. Within 1.5 eV of the Fermi level it is lowest (0.41) at −0.70 eV."]}, "run_times": {"this_property": ["Our DFT code, r²SCAN single point with density of states (2 atoms, 12×12×12 k-mesh, 22×22×22 k-mesh for the density of states, spin-polarised): 11 s on 4 vCPUs (Intel Xeon)."]}}